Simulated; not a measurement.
{"formula": "C12H21CuN2Si", "space_group": "P-1", "property": "refractive index and optical absorption", "method": {"name": "r²SCAN+rVV10 by independent particles, moved to HSE06's gap, without excitons, local fields, phonons or spin–orbit coupling", "program": "dft", "known_error": "In our tests on three crystals of molecules or rare-gas atoms the refractive index was 6 to 9% too high, partly because their relaxed cells are denser than the measured ones."}, "notes": ["Local fields, which are strong in a molecule or a molecular ion, would lower the index most along its bonds, and can halve the birefringence.", "The onsets rest on HSE06's gap, which is too narrow in such crystals, and leave out excitons, which lower a real edge and so take back much of that error, or reverse it. In our two tests, that gap lay 0.3 and 0.4 eV above the measured edge of absorption.", "Coordinates of k are in the reciprocal axes of the conventional cell.", "The remaining notes are on the crystal's structure and ground state.", "In a crystal of molecules, the gap in r²SCAN+rVV10 was typically 35 to 45% narrower than by G₀W₀ in our tests."], "values": {"refractive_index_at_long_wavelengths": 1.73, "electronic_permittivity": 2.99, "refractive_index_at_589_nm": 1.77, "refractive_index_at_589_nm_by_polarisation": {"at 44° from a": 1.64, "at 19° from b": 1.78, "at 37° from c": 1.88}, "birefringence_at_long_wavelengths": 0.206, "birefringence_at_589_nm": 0.243, "abbe_number": 24, "onset_of_direct_absorption_at_1_per_μm_eV": 4.29, "onset_above_band_gap_eV": 0.0, "onset_of_direct_absorption_at_10_per_μm_eV": 4.32, "direct_absorption_at_589_nm_per_μm": 0, "efficiency_of_an_ideal_solar_cell_0.5_μm_thick_by_direct_absorption_percent": 0.0}, "structure": {"cell": {"a": 8.065, "b": 8.372, "c": 10.676, "alpha": 93.93, "beta": 98.32, "gamma": 112.81}, "sites": [["N", "2i", 0.0065, 0.3566, 0.3142], ["N", "2i", 0.3077, 0.6069, 0.6251], ["H", "2i", 0.0923, 0.9332, 0.2239], ["H", "2i", 0.0461, 0.6621, 0.1497], ["H", "2i", 0.0767, 0.0733, 0.3507], ["H", "2i", 0.1113, 0.0379, 0.7741], ["H", "2i", 0.1745, 0.4195, 0.7403], ["H", "2i", 0.1956, 0.0417, 0.0424], ["H", "2i", 0.2359, 0.8707, 0.4714], ["H", "2i", 0.1974, 0.6898, 0.2936], ["H", "2i", 0.2842, 0.7655, 0.1548], ["H", "2i", 0.2094, 0.0177, 0.5848], ["H", "2i", 0.2707, 0.8059, 0.9209], ["H", "2i", 0.3771, 1.0055, 0.8623], ["H", "2i", 0.3448, 0.379, 0.671], ["H", "2i", 0.3301, 0.5806, 0.0021], ["H", "2i", 0.3369, 0.2964, 0.929], ["H", "2i", 0.4119, 0.546, 0.8022], ["H", "2i", 0.4244, 1.0067, 0.591], ["H", "2i", 0.4136, 0.2117, 0.3149], ["H", "2i", 0.4808, 0.8557, 0.8681], ["H", "2i", 0.4456, 0.3978, 0.4188], ["H", "2i", 0.4961, 0.7691, 0.5197], ["Cu", "2i", 0.1435, 0.4832, 0.4681], ["Si", "2i", 0.2174, 0.7609, 0.684], ["C", "2i", 0.038, 0.0297, 0.2477], ["C", "2i", 0.0975, 0.3416, 0.2143], ["C", "2i", 0.1085, 0.1817, 0.1752], ["C", "2i", 0.1783, 0.6606, 0.1896], ["C", "2i", 0.1823, 0.4871, 0.1512], ["C", "2i", 0.1923, 0.1669, 0.0722], ["C", "2i", 0.2672, 0.468, 0.0499], ["C", "2i", 0.2709, 0.3087, 0.0085], ["C", "2i", 0.2766, 0.9286, 0.5718], ["C", "2i", 0.3093, 0.4802, 0.7154], ["C", "2i", 0.3487, 0.8661, 0.8486], ["C", "2i", 0.4965, 0.6977, 0.601]], "relaxed_in": "r²SCAN+rVV10", "starting_structure": "a measured one from the Crystallography Open Database"}, "ground_state": {"method": "r²SCAN+rVV10", "program": "dft", "energy_above_hull_meV_per_atom": 152, "magnetic_order": "none"}, "notes_on_the_results": {"notes": ["Every transition is moved up by 0.97 eV, which makes the least direct gap 4.29 eV, as in HSE06. That is also its band gap.", "The transition across r²SCAN+rVV10's least direct gap, at a point near k = (−0.22, 0.07, 0.05), is weak: its Kane energy 2|p|²/m is 0.55 eV, as a mean over polarisations. The first transition at that point whose mean Kane energy is 1 eV or more lies 1.32 eV higher. But absorption is strong just above that gap, so the transition across the least direct gap doesn't describe the edge.", "Some polarisation reaches 1 per μm at 4.29 eV, and at 4.48 eV all of them do, a spread of 0.19 eV. The first polarisation lies at 37° from c and the last at 52° from a, 89° apart.", "Up to 11 eV, the mean ε₂, smoothed by 0.1 eV, has peaks of 2.1 at 4.7 eV and 3.8 at 5.9 eV.", "The remaining notes are on the crystal's structure and ground state.", "Its volume ends 6% smaller than in the measured structure from which it began. The calculation leaves out thermal and zero-point expansion."]}, "run_times": {"this_property": ["HSE06 single point with band energies (74 atoms, 8 k-points, bands at 6 k-points): 39 s on 32 vCPUs (Intel Xeon).", "r²SCAN+rVV10 single point with independent-particle optics (74 atoms, 36 k-points, 268 bands, k·p interpolation between the k-points): 2.2 min on 16 vCPUs (Intel Xeon).", "r²SCAN+rVV10 single point with independent-particle optics (74 atoms, 36 k-points, 1 k-point for the optics, 100 empty bands): 91 s on 16 vCPUs (Intel Xeon).", "Together these used 80 vCPU-minutes."]}}